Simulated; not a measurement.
{"step": "CCHCHCH(O)CC* → CCHCHCHO* + C2*", "face": "Mo(321)", "about": "Part of a network of reactions for the thermal atomic layer deposition of Mo on itself. The slab was cut from the crystal at rev-vdW-DF2's lattice (a = 3.149 Å), and is 8.2 Å thick, with its lowest 45% of atoms held. It has narrow (110) terraces, between close-packed steps. In rev-vdW-DF2's tests of this slab with Cl, CO and an adatom, a finer k-mesh than the energies' moved an energy of adsorption by up to 0.02 eV (0.9%), a wider cell (where the site was the same) by 0.010 eV (0.5%), and more held layers by 0.007 eV (0.4%), where the percentages are of those energies' mean size.", "method": "Plane-wave PAW DFT in our DFT code. rev-vdW-DF2 made the structures and vibrations, from starts that learned potentials proposed, and r²SCAN+rVV10, optB88-vdW and RPBE are single points on those structures. optB88-vdW is close kin to rev-vdW-DF2, so their agreement shows little, and RPBE has no dispersion, so it binds large fragments too weakly. A star marks what is adsorbed. Each fragment is alone in its cell on a clean face, where a film that grows is crowded and rough. Energies are electronic, with no zero-point energy unless they say so. The slab is Mo66, with its lowest 30 atoms held, in a cell of 1.11 nm² by 25 Å, with a dipole correction. Its k-mesh is 2×2 shifted for structures and 3×3 for energies, which are extrapolated from a Gaussian smearing of 0.2 eV. Each energy had a search for lower electronic states. rev-vdW-DF2's also tested for a magnet, and the other methods have spin only where it found one. Wavenumbers are with the slab held still, so by the reduced mass the stretch of a bond to one of its atoms is too low, by up to about half where that atom is much the lighter. Reactants and products are each at their lowest found, and apart, from runs that aren't among those timed here. Atoms count as bonded within 1.22 times the sum of their covalent radii plus 0.1 Å, and hollows of different stacking aren't told apart.", "search": "The learned potential PET-MAD began 18 scans and 40 guesses with the bonds half made, and refined the lowest, which it also tried at 24 other places. Another learned potential climbed from 32 copies of the lowest tops. DFT tried 2 of the lowest paths, and a lower one may exist. Moves between sites and conformers are taken to be faster than the step. One calculator jumped between all these structures, which is the likely cause of any warning on its trajectory's energy.", "known_errors": ["Against 15 barriers of small molecules on Ru, Rh, Ir and NiAl, derived from measurements (three are those of functionals that match molecular beams, one of them RPBE), the mean absolute error was 0.41 eV (46% of the mean size) in rev-vdW-DF2, 0.50 (55%) in r²SCAN+rVV10, 0.35 (39%) in optB88-vdW and 0.16 (18%) in RPBE. On average rev-vdW-DF2 put the 7 from the gas 0.56 eV (77%) too low, the 5 splittings on the surface 0.29 eV (31%) too low and the 3 recombinations 0.28 eV (22%) too high. In rev-vdW-DF2, 29 differences between them of over 0.2 eV (0.87 on average) were 58% off, and 86% had the right sign. So rev-vdW-DF2 missed our pass mark (0.2 eV and 25%, with differences under 50% off and 85% right in sign). RPBE met it. Trends between faces are barely tested. No measured case had a halogen, a precursor or a large ligand, or was on Mo or a silicide.", "A random 162 steps were searched again on PET-MAD alone, about three times as hard and from another seed. In rev-vdW-DF2 its top was over 0.1 eV lower (about 14% of a typical barrier) in 24, and that much higher in 11. Only 10 of the lower ones were converged saddles that lead to the products, and those were at most 0.5 eV lower.", "As a test of the program alone, VASP made r²SCAN+rVV10 single points on the same structures for 1099 steps of smaller fragments without spin. Its barriers differed from our DFT code's by a mean 0.004 eV (0.6% of their mean size), and by at most 0.03."], "outcome": "The top is a saddle that was converged on DFT's forces, with a negative curvature along its mode. DFT relaxations from its two sides gave the structures before and after it. Those could stop at 0.05 eV/Å, so either may be a shelf and no true minimum.", "top_above_the_reactants_eV": {"rev-vdW-DF2": 0.5, "r²SCAN+rVV10": 0.43, "optB88-vdW": 0.46, "RPBE": 0.43, "range": "0.07 eV, 15% of their mean size (0.07 eV without RPBE)"}, "reaction_energy_eV": {"rev-vdW-DF2": -0.5, "r²SCAN+rVV10": -0.76, "optB88-vdW": -0.51, "RPBE": -0.38, "range": "0.38 eV, 71% of their mean size (0.26 eV without RPBE)", "signs": "agree"}, "rates": {"about": "By transition-state theory, at kT/h over the highest in free energy of the top and the two sides, with no tunnelling, diffusion or count of equivalent paths. Where two fragments meet, a constant is per site, and is to be multiplied by both coverages. The adsorbate's atoms vibrate harmonically on a rigid slab, with imaginary modes and those under 50 cm⁻¹ raised to that, which understates the entropy of what is loosely bound.", "°C": [200, 300, 400], "forward": {"rev-vdW-DF2_zero_point_change_to_the_top_eV": -0.06, "rev-vdW-DF2_prefactor_over_the_top_at_300_°C_per_s": "1.5e+13", "log10_rate_constant_per_s": {"rev-vdW-DF2": [8.4, 9.3, 9.9], "r²SCAN+rVV10": [9.1, 9.9, 10.5], "optB88-vdW": [8.8, 9.7, 10.2], "RPBE": [9.1, 9.9, 10.4], "range": [0.7, 0.6, 0.6], "range_without_RPBE": [0.7, 0.6, 0.6]}}, "backward": {"rev-vdW-DF2_zero_point_change_to_the_top_eV": 0.03, "rev-vdW-DF2_prefactor_over_the_top_at_300_°C_per_s": "4.1e+12", "log10_rate_constant_per_s": {"rev-vdW-DF2": [1.6, 3.5, 4.9], "r²SCAN+rVV10": [-0.3, 2.0, 3.6], "optB88-vdW": [2.1, 3.9, 5.2], "RPBE": [3.7, 5.3, 6.4], "range": [4.0, 3.3, 2.8], "range_without_RPBE": [2.4, 1.9, 1.6]}}}, "in_rev-vdW-DF2": {"apart": {"CCHCHCH(O)CC*": "C to 4 Mo (×2); C to 3 Mo; O to 1 Mo; C to 2 Mo; C to 1 Mo", "CCHCHCHO*": "C to 3 Mo (×2); C to 2 Mo; C to 1 Mo; O to 3 Mo", "C2*": "C to 4 Mo; C to 3 Mo"}, "along_the_path": {"before": {"eV_against_the_top_on_the_structures_mesh": -0.44, "parting_C2–C3_Å": 1.54, "bonded": "C to 4 Mo (×2); C to 3 Mo; C to 1 Mo (×2); O to 1 Mo; C to 2 Mo"}, "top": {"eV_against_the_top_on_the_structures_mesh": 0.0, "parting_C2–C3_Å": 2.12, "bonded": "C to 4 Mo (×2); C to 3 Mo; C to 1 Mo (×2); O to 1 Mo; C to 2 Mo"}, "after": {"eV_against_the_top_on_the_structures_mesh": -0.02, "parting_C2–C3_Å": 2.4, "bonded": "C to 4 Mo (×2); C to 3 Mo; O to 1 Mo; C to 2 Mo; C to 1 Mo"}}, "at_the_top": {"bonds_to_the_slab_Å": {"C1–Mo(s)": [2.12, 2.24, 2.3, 2.46], "C2–Mo(s)": [2.08, 2.13, 2.27], "C3–Mo(s)": [2.64], "O5–Mo(s)": [2.01], "C6–Mo(s)": [2.43, 2.51], "C8–Mo(s)": [2.19], "C10–Mo(s)": [2.18, 2.18, 2.22, 2.26]}, "own_bonds_Å": {"C1–C2": 1.38, "C3–O5": 1.31, "C3–C6": 1.49, "C6–C8": 1.48, "C8–C10": 1.44}, "bader_charge_e": -3.16, "bader_charges_e": {"C1": -0.77, "C2": -0.74, "C3": 0.68, "O5": -1.15, "C6": -0.26, "C8": -0.18, "C10": -0.89}, "work_function_eV": {"clean": 4.45, "with_it": 4.17}, "d_band_centre_of_the_bonded_atoms_when_clean_eV": -0.2, "largest_move_of_a_slab_atom_Å": 0.29, "wavenumbers_cm-1": "143i 170 248 267 291 301 344 378 395 400 441 447 494 513 542 692 713 807 873 933 1040 1130 1194 1233 1258 1310 1331 2953 2996 3008", "structure_Å": "C1 0.00 0.00 0.22; C2 -1.31 -0.08 0.64; C3 -1.99 1.60 1.75; H4 -1.57 1.08 2.63; O5 -1.20 2.50 1.22; C6 -3.47 1.75 1.82; H7 -3.85 1.32 2.75; C8 -4.13 3.03 1.46; H9 -4.62 3.60 2.27; C10 -3.96 3.60 0.15; Mo(s) -1.28 0.57 -1.53; Mo(s) 0.79 -1.37 -1.46; Mo(s) 1.62 1.07 -0.64; Mo(s) -1.25 -2.11 -0.03; Mo(s) -3.34 -0.04 0.18; Mo(s) -0.37 3.02 -0.53; Mo(s) -5.30 1.78 0.10; Mo(s) -5.28 4.30 -1.43; Mo(s) -3.22 2.39 -1.56; Mo(s) -2.36 4.81 -0.71"}}, "run_times": ["a search for a fragment's poses with the learned potential PET-MAD (76 atoms): 935 s on 16 vCPUs (Intel Xeon).", "a search for a step's saddles with the learned potential PET-MAD (76 atoms): 462 s on 16 vCPUs (Intel Xeon).", "rev-vdW-DF2 search for a saddle and its ends in our DFT code, with the learned potential PET-MAD choosing the steps (76 atoms): 1,278 s on 16 vCPUs (Intel Xeon).", "rev-vdW-DF2 relaxation of a slab in our DFT code (66 atoms): 29 s on 16 vCPUs (AMD EPYC).", "rev-vdW-DF2 single point on a slab in our DFT code, with a search for lower electronic states, 3 runs (66 to 76 atoms): 16 to 475 s each on 16 vCPUs (AMD EPYC, Intel Xeon).", "r²SCAN+rVV10 single point on a slab in our DFT code, with a search for lower electronic states, 2 runs (66 to 76 atoms): 117 to 512 s each on 16 vCPUs (AMD EPYC, Intel Xeon).", "optB88-vdW single point on a slab in our DFT code, with a search for lower electronic states, 2 runs (66 to 76 atoms): 36 to 57 s each on 16 vCPUs (AMD EPYC).", "RPBE single point on a slab in our DFT code, with a search for lower electronic states, 2 runs (66 to 76 atoms): 34 to 47 s each on 16 vCPUs (AMD EPYC).", "searches for saddles and their ends with a learned potential, and not DFT (76 atoms): 23 s on one shared H100.", "rev-vdW-DF2 force constants of an adsorbate by finite differences in our DFT code, 2 runs (76 atoms): 440 to 742 s each on 16 vCPUs (AMD EPYC, Intel Xeon)."]}